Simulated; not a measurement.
{"formula": "LiBeP", "space_group": "P4/nmm", "property": "point defect", "of": {"defect": "Si on P's site"}, "method": {"name": "r²SCAN supercell at one k-point, searched from several starting structures in PBEsol, corrected for its size, and set against HSE06's band edges", "program": "VASP 6.6.1, with our DFT code for the band edges and the permittivity, and pydefect 0.10.1 for the correction", "known_error": "Twenty-four acceptors' levels were 0.26 eV from measured ones on average, and mostly too deep; formation energies were 0.5 eV off for Schottky and Frenkel pairs, nearly all in halides, and a like calculation of neutral oxygen vacancies was 0.8 eV off."}, "notes": ["Charges from +1 to −1 were calculated, in a supercell of 60 atoms whose images lie 10.1 Å apart. There, at one mean-value k-point, away from Γ, VASP relaxed ten defect structures with PBEsol, and then, with r²SCAN, the best at each charge that the defect held. A relaxation stops, often at its first step in the second functional, once it is predicted to gain under 4 meV more in the first or 8 meV in the second, and that gain is counted. One that runs out of steps may have up to 50 meV left. The size correction (after Kumagai and Oba) uses a static permittivity of 10.9 to 16.4 by axis.", "Aligned by the mean electrostatic potential, HSE06's valence-band top lies 0.30 eV below r²SCAN's, and its conduction-band bottom 0.07 eV below r²SCAN's, whose gap is 1.53 eV with the supercell's settings. Unless it is said below, a deep level stays put while those edges move, so its depth changes by that edge's shift.", "The remaining notes are on the crystal's structure and ground state.", "The gap in r²SCAN is typically 20 to 30% too narrow, by our tests."], "caution": "Some of these results are doubtful; see the notes after them.", "structure": {"origin_choice": 2, "cell": {"a": 3.608, "c": 6.003}, "sites": [["Li", "2c", 0.25, 0.25, 0.3535], ["Be", "2a", 0.75, 0.25, 0], ["P", "2c", 0.25, 0.25, 0.783]], "relaxed_in": "r²SCAN", "starting_structure": "a measured one from the Crystallography Open Database"}, "values": {"host_band_gap_eV": 1.77, "stable_charges": [1, 0, -1], "transition_levels": [{"charges": "+1/0", "above_valence_band_eV": 0.14, "below_conduction_band_eV": 1.63}, {"charges": "0/-1", "above_valence_band_eV": 0.35, "below_conduction_band_eV": 1.42}], "formation_energy_with_fermi_level_at_valence_band_top_eV": {"+1": 1.31, "0": 1.45, "-1": 1.8}, "formation_energy_with_fermi_level_in_mid_gap_eV": 0.91, "growth_for_these_energies": {"favours_the_defect": "most", "chemical_potentials_from_elements_at_0_K_eV": {"Si": 0.0, "P": -1.4}, "in_equilibrium_with": ["elemental Be", "elemental Si", "solid Li₃P from the Materials Project"]}, "unpaired_electrons": {"+1": 0, "0": 1, "-1": 0}}, "ground_state": {"method": "r²SCAN", "program": "our DFT code", "energy_above_hull_meV_per_atom": 0, "magnetic_order": "none"}, "notes_on_the_results": {"notes": ["At a charge of 0 the hole has a wide orbital made of the band's own states, so that hole's energy is counted from the valence-band top, and moves with it from r²SCAN to HSE06.", "At a charge of −1, it has 4 Be at 2.26 Å and 5 Li at 2.56 to 2.62 Å, where P had 4 Be at 2.23 Å and 5 Li at 2.58 to 2.68 Å. At a charge of 0, with one unpaired electron and 49% of the atoms' spin on one Si and five P, it has 4 Be at 2.26 to 2.30 Å and 5 Li at 2.56 to 2.65 Å, where P had 4 Be at 2.23 Å and 5 Li at 2.58 to 2.68 Å. At a charge of +1, it has 4 Be at 2.28 to 2.65 Å, 5 Li at 2.60 to 2.87 Å and 1 P at 2.71 Å, where P had 4 Be at 2.23 Å and 5 Li at 2.58 to 2.68 Å, and lies 0.4 Å off the site.", "The following capture's numbers are only for information, and aren't settled, since a carrier has a wide orbital, which so small a cell confines. At a charge of 0 the defect can capture an electron from the conduction-band bottom, which frees 1.42 eV. The atoms then move, by 0.8 amu^½ Å in mass-weighted distance, and give 0.20 eV to phonons, so the emission peaks at 1.22 eV. Of that relaxation, 0.11 eV is the correction for the cell's size, mostly for the ions' polarisation beyond it. The motion and its forces are only those within the cell. By the forces that set off that motion, the phonons' mean energy is 52 meV, and so the Huang–Rhys factor is 3.8. That makes the band 0.24 eV wide at half its height in the cold, and 0.27 eV at 300 K. The two states' parabolas cross 1.9 eV up, which is the classical barrier to capture without light. Any error in HSE06's gap passes into these energies.", "The charge 0 is stable by only 0.10 eV, which is within this method's error, so it may not be stable at all. Only the nearest neighbours are listed, so longer bonds may be left out."]}, "run_times": {"this_property": ["Our DFT code, r²SCAN single point (6 atoms, 128 k-points): 7 s on 4 vCPUs (Intel Xeon Platinum 8259CL).", "Our DFT code, HSE06 single point with band energies (6 atoms, 128 k-points, bands at 3 k-points): 17 s on 16 vCPUs (AMD EPYC).", "Our DFT code, r²SCAN single point with band energies (6 atoms, 216 k-points, bands at 4 k-points): 5 s on 4 vCPUs (AMD EPYC).", "Our DFT code, r²SCAN DFPT Γ-point phonons, permittivity and Born charges with their ground state (6 atoms, 192 k-points, 600-point k-mesh for the density and further k-points of its own for the field's response): 35 s on 4 vCPUs (AMD EPYC).", "pydefect, finite-size charge corrections, 12 runs: 2 to 4 s each on 4 vCPUs, summing to 26 s.", "Its runs, timed or not, include those on the perfect crystal, and any on an element, but not those behind its hull of competing phases."]}}